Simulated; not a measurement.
{"formula": "Li2PaRuO6", "space_group": "R-3", "property": "band gap", "method": {"name": "HSE06, without phonons or spin–orbit coupling", "program": "dft", "known_error": "In our one test on a magnet of a 4d or 5d metal HSE06's gap was about 2 eV wider than the measured one, and in 44 magnetic insulators of 3d metals it missed by 0.7 eV on average."}, "notes": ["Whether the gap is direct is judged in the zone of the magnetic cell, which is twice as large as the crystal's primitive cell and folds its bands.", "Spin–orbit coupling, which is left out, may change this gap.", "The remaining notes are on the crystal's structure and ground state.", "Few compounds of Pa have been made, so a missing competing phase is likelier than usual.", "A non-collinear magnetic order, of which none was calculated, may be lower.", "The magnetic orders were compared without spin–orbit coupling, which is strong on Ru, and can change which is lowest.", "r²SCAN can choose the wrong magnetic order, or give one to a crystal that really has none."], "structure": {"cell": {"a": 5.133, "c": 15.035}, "sites": [["Li", "6c", 0, 0, 0.2029], ["Pa", "3a", 0, 0, 0], ["Ru", "3b", 0, 0, 0.5], ["O", "18f", 0.0089, 0.3696, 0.2406]], "relaxed_in": "r²SCAN", "starting_structure": "a calculated one from the Alexandria database"}, "values": {"band_gap_eV": 2.35, "gap_type": "indirect", "least_direct_gap_eV": 2.58, "band_gap_with_spin_orbit_eV": null}, "ground_state": {"method": "r²SCAN", "program": "dft", "energy_above_hull_meV_per_atom": 47, "band_gap_eV": 1.1, "band_gap_with_spin_orbit_eV": 1.08, "magnetic_order": "antiferromagnetic"}, "notes_on_the_results": {"notes": ["HSE06 with spin–orbit coupling isn't set up here for magnets. The change that the coupling makes in r²SCAN would leave a gap of 2.33 eV, but what it does to this partly filled shell there needn't hold in HSE06."]}, "run_times": {"this_property": ["HSE06 single point with band energies (20 atoms, 36 k-points, bands at 7 k-points, spin-polarised): 5.7 min on 16 vCPUs (Intel Xeon)."]}}